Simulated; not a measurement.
{"material": "amorphous Zr₀.₆Sn₀.₄O₂ on 3C-SiC", "family": "amorphous insulators on silicon, germanium and other cubic channels", "design": {"channel": "3C-SiC", "host": "Zr", "guest": "Sn", "share": 0.4, "nitrogen": 0}, "what": "one cell of amorphous Zr₀.₆Sn₀.₄O₂", "formula": "Sn14Zr21O70", "method": "Quenched from the melt with the learned potential PET-MAD, which also gave the vibrations, and relaxed with its cell in r²SCAN (our DFT code). The gap with vibrations is from one snapshot, so its difference from the gap at rest is noisy. A gap is at Γ. It passes over one filled level for every 20 anions, and up to as many empty ones that are spread over fewer than ten atoms. The optical permittivity is from r²SCAN in VASP.", "check_against_measurements": {"summary": "This method failed its check, against internal photoemission from one group on 12 channels and photoemission from seven groups on silicon. Between channels, a change in the insulator's conduction edge over the channel's valence edge was 0.68 eV off (root mean square), where 0.5 was allowed and predicting no change gives 0.70. A change of insulator was 0.69 eV off for electrons, against 0.64, and 0.87 for holes, against 0.92. Without silica, both were about twice as far off as predicting no change. Against internal photoemission, the conduction edges of insulators other than silica lay 0.5 eV too low on silicon, on average, and 0.5 eV too high on germanium. Barriers for holes were 0.7 eV too high on average, and Al₂O₃'s and HfO₂'s on silicon 0.9 to 2.3 eV too high. Nine of the alloy channels weren't compared, SiGe among them. The channel's gap, which the barrier for electrons subtracts, is unchecked, as are the density, the permittivity and the bonds.", "properties": {}}, "caveats": ["By our own rule, a cell is partly crystallised if its cations' strongest Bragg peak is over half a perfect crystal's. Glassy ones have 0.15 to 0.4 of it, and some lie between.", "The hybrid's gaps of these glasses can miss those of real films by about 2 eV either way. Silica's is 9.9 eV against a measured 8.9 (Afanas'ev and Stesmans, 2000)."], "quench_ps": 14.1, "partly_crystallised": false, "density_g_cm3": 5.284, "optical_permittivity_zz": 3.94, "gap_ev": {"r2scan": 3.262, "hse06": 4.308, "dielectric_dependent_pbe0": 5.093, "dielectric_dependent_pbe0_with_vibrations": 4.826}, "cations": {"Sn": {"anions_around": 5.429, "median_bond_angstrom": 2.059}, "Zr": {"anions_around": 6.381, "median_bond_angstrom": 2.125}}, "largest_force_left_ev_angstrom": 0.057, "structure_from_learned_potential": {"lattice_angstrom": [[11.405, 0.0, 0.0], [0.0, 11.405, 0.0], [0.0, 0.0, 11.405]], "sites_fractional": [["O", 0.9634, 0.3736, 0.3532], ["O", 0.516, 0.7402, 0.8044], ["O", 0.9007, 0.243, 0.1968], ["O", 0.9521, 0.975, 0.6734], ["O", 0.4123, 0.1753, 0.3143], ["O", 0.4958, 0.617, 0.3488], ["O", 0.2089, 0.492, 0.392], ["Zr", 0.8196, 0.7416, 0.2673], ["Zr", 0.3633, 0.9203, 0.4026], ["O", 0.9924, 0.7758, 0.2898], ["Zr", 0.0639, 0.4213, 0.4994], ["O", 0.948, 0.2691, 0.578], ["O", 0.1509, 0.2723, 0.4511], ["Zr", 0.1289, 0.594, 0.712], ["Zr", 0.5837, 0.7625, 0.4811], ["O", 0.7646, 0.8972, 0.8105], ["Sn", 0.3372, 0.7802, 0.8103], ["O", 0.5802, 0.265, 0.9062], ["O", 0.6266, 0.077, 0.2394], ["O", 0.2796, 0.9649, 0.5596], ["Sn", 0.4735, 0.1231, 0.9295], ["Sn", 0.2882, 0.7733, 0.1474], ["Zr", 0.0509, 0.2238, 0.3036], ["O", 0.3558, 0.1885, 0.818], ["O", 0.0671, 0.4546, 0.155], ["O", 0.593, 0.304, 0.3637], ["Zr", 0.0438, 0.9533, 0.2853], ["O", 0.2833, 0.6211, 0.7891], ["O", 0.187, 0.1071, 0.7064], ["O", 0.4263, 0.1748, 0.09], ["Sn", 0.3383, 0.6097, 0.446], ["O", 0.7861, 0.092, 0.985], ["O", 0.6205, 0.2402, 0.5706], ["O", 0.045, 0.079, 0.8985], ["Zr", 0.318, 0.3164, 0.4054], ["O", 0.2457, 0.061, 0.992], ["Sn", 0.1823, 0.1974, 0.8737], ["O", 0.5752, 0.4509, 0.1213], ["O", 0.951, 0.4891, 0.6492], ["Sn", 0.8788, 0.0291, 0.8563], ["O", 0.7768, 0.3635, 0.8155], ["O", 0.9782, 0.5813, 0.4409], ["O", 0.9606, 0.8744, 0.9157], ["Zr", 0.2755, 0.098, 0.1768], ["Zr", 0.5268, 0.2801, 0.1973], ["Sn", 0.929, 0.3367, 0.7398], ["Sn", 0.7876, 0.1167, 0.155], ["O", 0.5679, 0.61, 0.581], ["O", 0.2211, 0.0114, 0.3305], ["O", 0.8775, 0.977, 0.2225], ["Zr", 0.0845, 0.7201, 0.4386], ["O", 0.1359, 0.869, 0.1332], ["Zr", 0.8855, 0.104, 0.553], ["Zr", 0.2269, 0.4172, 0.1298], ["O", 0.1616, 0.8509, 0.7758], ["O", 0.4747, 0.0299, 0.5021], ["O", 0.9896, 0.0928, 0.4063], ["O", 0.8193, 0.1542, 0.7337], ["O", 0.4015, 0.9353, 0.7686], ["O", 0.5823, 0.4172, 0.7006], ["O", 0.299, 0.5914, 0.1265], ["O", 0.6825, 0.2624, 0.1176], ["Zr", 0.3702, 0.0963, 0.6521], ["Sn", 0.4706, 0.5712, 0.1831], ["O", 0.4682, 0.7419, 0.1301], ["O", 0.2772, 0.81, 0.9721], ["O", 0.41, 0.4536, 0.4903], ["O", 0.6206, 0.8641, 0.6132], ["O", 0.7456, 0.0693, 0.4688], ["O", 0.5568, 0.0892, 0.7573], ["Sn", 0.9011, 0.4294, 0.196], ["Zr", 0.6901, 0.3997, 0.9826], ["O", 0.0703, 0.8906, 0.4741], ["O", 0.0079, 0.6428, 0.8382], ["O", 0.8199, 0.5787, 0.2327], ["O", 0.391, 0.4073, 0.2367], ["O", 0.7692, 0.6589, 0.7121], ["O", 0.404, 0.7692, 0.5029], ["Zr", 0.557, 0.9045, 0.1597], ["O", 0.0629, 0.3212, 0.839], ["O", 0.7643, 0.7268, 0.4381], ["Zr", 0.652, 0.2502, 0.7428], ["O", 0.236, 0.3149, 0.9968], ["Zr", 0.9102, 0.7641, 0.7773], ["O", 0.8451, 0.4343, 0.0356], ["O", 0.2533, 0.7486, 0.3301], ["O", 0.6998, 0.8101, 0.1636], ["O", 0.2049, 0.6667, 0.5583], ["O", 0.3716, 0.2337, 0.5507], ["Zr", 0.5854, 0.4175, 0.5184], ["Sn", 0.6038, 0.5906, 0.7526], ["Zr", 0.1286, 0.9227, 0.9604], ["Sn", 0.1252, 0.9551, 0.6364], ["O", 0.7454, 0.4739, 0.4981], ["Sn", 0.8421, 0.6029, 0.5552], ["O", 0.5441, 0.971, 0.9825], ["O", 0.5362, 0.874, 0.3433], ["O", 0.9843, 0.7213, 0.6175], ["O", 0.1665, 0.4433, 0.6411], ["O", 0.6293, 0.5483, 0.914], ["Sn", 0.5889, 0.1321, 0.421], ["O", 0.0883, 0.0945, 0.1775], ["Zr", 0.5906, 0.9068, 0.7752], ["O", 0.2176, 0.2674, 0.2391], ["O", 0.3729, 0.9354, 0.1948]]}, "structure_after_r2scan": {"lattice_angstrom": [[11.608, 0.044, 0.028], [0.044, 11.256, 0.055], [0.028, 0.055, 11.298]], "sites_fractional": [["O", 0.9468, 0.3707, 0.3645], ["O", 0.5162, 0.7386, 0.8061], ["O", 0.8923, 0.2413, 0.1988], ["O", 0.9542, 0.9793, 0.6732], ["O", 0.4264, 0.1772, 0.3261], ["O", 0.496, 0.6122, 0.35], ["O", 0.2115, 0.4919, 0.3921], ["Zr", 0.8251, 0.7636, 0.2637], ["Zr", 0.3637, 0.9227, 0.4043], ["O", 0.9994, 0.7812, 0.294], ["Zr", 0.0597, 0.4171, 0.5015], ["O", 0.9587, 0.2637, 0.5847], ["O", 0.146, 0.2735, 0.4394], ["Zr", 0.1325, 0.5933, 0.7162], ["Zr", 0.5853, 0.7643, 0.4799], ["O", 0.7655, 0.895, 0.8093], ["Sn", 0.34, 0.7783, 0.8102], ["O", 0.5776, 0.2702, 0.9018], ["O", 0.628, 0.0736, 0.2387], ["O", 0.2776, 0.9644, 0.5602], ["Sn", 0.4747, 0.1285, 0.9286], ["Sn", 0.2896, 0.7735, 0.1488], ["Zr", 0.0526, 0.2374, 0.2866], ["O", 0.3538, 0.1876, 0.8192], ["O", 0.0646, 0.4091, 0.1723], ["O", 0.6039, 0.3096, 0.3584], ["Zr", 0.0463, 0.9595, 0.2893], ["O", 0.2851, 0.618, 0.7899], ["O", 0.1884, 0.107, 0.7082], ["O", 0.4248, 0.1718, 0.0917], ["Sn", 0.3385, 0.6099, 0.4478], ["O", 0.7894, 0.0856, 0.9859], ["O", 0.602, 0.2438, 0.5696], ["O", 0.0426, 0.0765, 0.8964], ["Zr", 0.3147, 0.3154, 0.4065], ["O", 0.2391, 0.0594, 0.9879], ["Sn", 0.1795, 0.1973, 0.8709], ["O", 0.5787, 0.4514, 0.1247], ["O", 0.9439, 0.4859, 0.6479], ["Sn", 0.8794, 0.0271, 0.8529], ["O", 0.7766, 0.3621, 0.8194], ["O", 0.984, 0.5825, 0.4426], ["O", 0.9611, 0.8702, 0.9135], ["Zr", 0.2707, 0.0914, 0.1676], ["Zr", 0.5297, 0.2783, 0.1976], ["Sn", 0.9265, 0.3345, 0.7438], ["Sn", 0.7866, 0.112, 0.1567], ["O", 0.5678, 0.6113, 0.5797], ["O", 0.2212, 0.0117, 0.328], ["O", 0.8744, 0.9652, 0.2257], ["Zr", 0.0872, 0.7224, 0.4418], ["O", 0.1411, 0.8734, 0.1336], ["Zr", 0.8889, 0.1043, 0.5457], ["Zr", 0.2284, 0.4139, 0.1297], ["O", 0.1653, 0.8483, 0.7756], ["O", 0.4747, 0.0273, 0.5078], ["O", 0.987, 0.1014, 0.3966], ["O", 0.8161, 0.155, 0.7302], ["O", 0.4042, 0.9337, 0.7688], ["O", 0.5921, 0.4201, 0.6965], ["O", 0.2958, 0.5904, 0.1287], ["O", 0.6802, 0.2572, 0.1114], ["Zr", 0.3702, 0.0932, 0.654], ["Sn", 0.4689, 0.5692, 0.1828], ["O", 0.466, 0.7401, 0.1297], ["O", 0.2759, 0.8058, 0.9717], ["O", 0.4098, 0.4507, 0.4916], ["O", 0.62, 0.8627, 0.6147], ["O", 0.7438, 0.0799, 0.4695], ["O", 0.5563, 0.0892, 0.7573], ["Sn", 0.8938, 0.4327, 0.206], ["Zr", 0.6936, 0.4004, 0.9846], ["O", 0.0694, 0.8964, 0.4771], ["O", 0.0108, 0.6379, 0.8415], ["O", 0.8404, 0.5974, 0.2323], ["O", 0.3913, 0.4053, 0.2308], ["O", 0.7697, 0.6565, 0.7099], ["O", 0.406, 0.7689, 0.5039], ["Zr", 0.5562, 0.9067, 0.1589], ["O", 0.0575, 0.3207, 0.8449], ["O", 0.766, 0.7353, 0.4352], ["Zr", 0.6524, 0.2498, 0.7399], ["O", 0.236, 0.3193, 0.9913], ["Zr", 0.9079, 0.7569, 0.7791], ["O", 0.8433, 0.442, 0.0438], ["O", 0.2555, 0.7489, 0.3324], ["O", 0.6962, 0.8125, 0.1589], ["O", 0.2072, 0.6689, 0.5616], ["O", 0.3535, 0.2319, 0.5536], ["Zr", 0.5864, 0.4247, 0.5105], ["Sn", 0.6079, 0.5913, 0.7522], ["Zr", 0.1259, 0.9181, 0.9573], ["Sn", 0.1251, 0.9569, 0.6384], ["O", 0.7446, 0.4803, 0.4885], ["Sn", 0.8432, 0.6044, 0.5497], ["O", 0.5438, 0.9728, 0.981], ["O", 0.5338, 0.8759, 0.343], ["O", 0.9846, 0.7228, 0.6192], ["O", 0.1603, 0.4408, 0.6436], ["O", 0.6293, 0.5504, 0.9161], ["Sn", 0.5852, 0.1341, 0.4227], ["O", 0.0855, 0.0977, 0.1727], ["Zr", 0.5924, 0.9063, 0.7788], ["O", 0.2297, 0.2594, 0.235], ["O", 0.3728, 0.935, 0.1932]]}, "run_times": ["r²SCAN and HSE06 on the channel's crystal in our DFT code (8 atoms): 9 s on 16 vCPUs (AMD EPYC).", "melt, quench and vibrations of the glass with PET-MAD, 6 runs (105 atoms): 2,635 to 2,782 s each on 4 vCPUs (AMD EPYC).", "r²SCAN relaxation of the glass in our DFT code, 6 runs (105 atoms): 156 to 496 s each on 16 vCPUs (AMD EPYC, Intel Xeon).", "levels of the glass in our DFT code, once with HSE06 and twice with dielectric-dependent PBE0, 6 runs (105 atoms): 268 to 823 s each on 16 vCPUs (AMD EPYC, Intel Xeon).", "melt and quench of the insulator on the channel with PET-MAD, 10 runs (231 atoms): 689 to 1,535 s each on 16 vCPUs (AMD EPYC, Intel Xeon).", "r²SCAN relaxation of the stack in our DFT code, 10 runs (231 atoms): 81 to 292 s each on 16 vCPUs (AMD EPYC, Intel Xeon)."]}